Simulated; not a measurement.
{"formula": "C6H4O2NBr", "space_group": "P-1", "property": "band gap", "method": {"name": "HSE06, without phonons or spin–orbit coupling, but for the values that name the coupling", "program": "dft", "known_error": ""}, "notes": ["HSE06's band edges were sought on its k-mesh, at points where the ground state's bands lie at or near their edges, and where its own levels pointed to a narrower gap. So a place that symmetry doesn't fix is usually taken from those bands, and is only rough.", "Coordinates of k are in the reciprocal axes of the conventional cell."], "values": {"band_gap_eV": 3.32, "gap_type": "indirect", "valence_top_at": "zone-boundary point k = (0.5, −0.5, 0)", "conduction_bottom_at": "near k = (0.33, 0.26, 0.36)", "least_direct_gap_eV": 3.42, "least_direct_gap_at": "near k = (0.28, 0.33, 0.47)", "band_gap_with_spin_orbit_eV": 3.31}, "structure": {"cell": {"a": 6.24, "b": 7.248, "c": 7.65, "alpha": 66.01, "beta": 88.19, "gamma": 89.33}, "sites": [["C", "2i", 0.0543, 0.173, 0.2046], ["C", "2i", 0.0901, 0.6792, 0.1712], ["C", "2i", 0.1149, 0.2423, 0.8739], ["C", "2i", 0.1515, 0.7488, 0.8396], ["C", "2i", 0.1896, 0.1686, 0.0592], ["C", "2i", 0.2244, 0.674, 0.0259], ["H", "2i", 0.1092, 0.1174, 0.3497], ["H", "2i", 0.1425, 0.6229, 0.317], ["H", "2i", 0.349, 0.1056, 0.0898], ["H", "2i", 0.3844, 0.6129, 0.0581], ["O", "2i", 0.1826, 0.2877, 0.561], ["O", "2i", 0.4418, 0.181, 0.7588], ["N", "2i", 0.2555, 0.2365, 0.7211], ["Br", "2i", 0.3398, 0.7488, 0.6409]], "relaxed_in": "r²SCAN+rVV10", "starting_structure": "a measured one from the Crystallography Open Database"}, "ground_state": {"method": "r²SCAN+rVV10", "program": "dft", "energy_above_hull_meV_per_atom": 504, "band_gap_eV": 2.52, "magnetic_order": "none"}, "notes_on_the_results": {"notes": ["The gap with spin–orbit coupling is HSE06's, less the 0.01 eV that the coupling takes from the gap in r²SCAN on this structure.", "The remaining notes are on the crystal's structure and ground state.", "Another structure of this formula, a measured one (COD 8105170) in space group P2_1/c, made of separate C₆H₄O₂NBr molecules whose atoms are bonded differently, lies 230 meV per atom below the crystal."]}, "run_times": {"this_property": ["HSE06 single point with band energies (28 atoms, 36 k-points, bands at 8 k-points): 22 s on 16 vCPUs (AMD EPYC).", "r²SCAN single point, 2 runs (28 atoms): 5 s (36 k-points) and 9 s (120 k-points) on 16 vCPUs (AMD EPYC).", "r²SCAN single point with band energies, 3 runs (28 atoms, 36 k-points): from 6 s (bands at 15 k-points) to 13 s (bands at 141 k-points) on 16 vCPUs (AMD EPYC), summing to 28 s.", "r²SCAN+SOC single point with band energies (28 atoms, 36 k-points, with a search for the band edges over many further k-points): 17 s on 16 vCPUs (AMD EPYC).", "Together these used 22 vCPU-minutes.", "Of these, the runs added for a study of the band edges with spin–orbit coupling (methods run: r²SCAN, r²SCAN+SOC) used 16 vCPU-minutes.", "A calculation may also rest on runs that weren't added for it."]}}